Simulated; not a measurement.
{"formula": "V", "space_group": "Pmma", "property": "optical response and colour of a metal", "method": {"name": "r²SCAN", "program": "dft", "known_error": "In our tests on 21 metals, its reflectance near 633 nm missed the measured one by 4 percentage points in the median, but by 19 to 28 in copper, TiN and AuAl₂, and in an earlier test by 38 in VN."}, "notes": ["The spectrum is that of independent particles, without local fields or spin–orbit coupling. The free electrons' damping isn't calculated, but taken as 0.1 eV. The transitions between bands are smeared by 0.1 eV, and their lifetimes, which would smooth peaks and dips, are left out.", "A reflectance is a flat surface's at normal incidence, and the colour is that of its mirror reflection in daylight. They and ε are means over polarisations. The film is free-standing and has that mean ε, and the sunlight is AM1.5G. The sphere is far smaller than the wavelength, and a value for a range is a mean over photon energy.", "The lowest plasmon is taken as the first energy at which ε₁ rises through zero with an ε₂ under 2, or under 5 if that zero is sharp. The strongest peak of energy loss can lie far higher. Over 8 eV ε₁ often grazes zero, so the plasmon can be many eV wide, and another zero could have counted. Its energy hasn't been tested against measurement."], "structure": {"cell": {"a": 4.898, "b": 4.458, "c": 2.451}, "sites": [["V", "2a", 0, 0, 0], ["V", "2f", 0.25, 0.5, 0.4379]], "relaxed_in": "r²SCAN", "starting_structure": "a calculated one from the Alexandria database"}, "values": {"unscreened_plasma_energy_of_free_electrons_eV": 6.57, "least_unscreened_plasma_energy_over_polarisations_eV": 5.76, "polarisation_of_plasmon_and_onset": "along c", "lowest_plasmon_eV": 11.67, "interband_onset_eV": null, "reflectance_percent": {"450 nm": 59, "550 nm": 59, "633 nm": 58, "650 nm": 58}, "permittivity_at_633_nm": {"ε1": 0.77, "ε2": 27}, "interband_ε2": {"0.5 eV": 81, "0.75 eV": 48, "1 eV": 28, "1.25 eV": 21, "1.5 eV": 23, "2 eV": 26, "3 eV": 23, "5 eV": 10}, "colour_CIELAB": {"L*": 81, "a*": -1, "b*": 0, "C*": 1}, "sunlight_absorbed_by_an_opaque_piece_percent": 34, "daylight_through_a_10_nm_film_percent": 16, "width_of_hyperbolic_range_eV": 0.0, "absorption_of_a_small_sphere_in_water_um2_per_um3": {"400 to 700 nm": 10, "700 to 1350 nm": 4.7}, "mean_interband_ε2_from_800_to_2500_nm": 36}, "measured": ["Measured on V (Im-3m): plasma energy 5.2 eV.", "Measured on V (Im-3m): plasma energy 4.92 eV (from infrared Drude fit, optical).", "Measured on V (Im-3m): plasma energy 4.9 eV (295 K, Drude fit)."], "ground_state": {"method": "r²SCAN", "program": "dft", "energy_above_hull_meV_per_atom": 74, "magnetic_order": "none"}, "notes_on_the_results": {"notes": ["The free electrons' plasma energy is 6.57 eV (6.8 along a, 5.8 along b and 7.1 along c). The plasmon is given for light polarised along c, where the crystal conducts best. That polarisation's ε₁ first rises through zero at 1.72 eV, but with an ε₂ of 24 that is too damped to count as a plasmon. The lowest zero that is sharp, or has little loss, is the plasmon at 11.67 eV.", "Up to 8 eV, the mean ε₂ of the transitions between bands has local peaks of 27 at 2.4 eV and 5.6 at 7.5 eV. For light polarised along c, the ε₂ of the transitions between bands is already over 1 at 0.3 eV, the lowest energy that is looked at, so no onset is given. A clear window, in which it stays under 1 just above the plasmon, is looked for only where the plasmon lies under 5 eV.", "At 633 nm, by axis, ε is 4.8 + 29i along a, −6.8 + 27i along b and 4.3 + 24i along c. Depending on the polarisation, it reflects 57% along a, 63% along b and 54% along c, a contrast of 9 points.", "The absorption of a small sphere of it in water has no strong, clear peak between 0.5 and 5 eV, but rises to 35 μm² per μm³ by 5 eV. The sphere's plasmon needs ε₁ near −3.5 and a small ε₂.", "From 1.51 eV to 2.67 eV, ε₁ is negative for one polarisation and positive for another. But to count as hyperbolic it has to be larger in size than ε₂ in both, and no such range is 0.05 eV wide. Within that stretch it comes nearest at 2.08 eV, where ε is 5.4 + 29i along a, −7.8 + 25i along b and 6.5 + 26i along c.", "The remaining notes are on the crystal's structure and ground state.", "The crystal's relaxation began in space group Pbcm with 8 atoms in the primitive cell, and ended within 0.03 Å of the higher symmetry of space group Pmma.", "The crystal lies 74 meV per atom above another structure of this formula, a measured one (COD 4302557) in space group Im-3m."]}, "run_times": {"this_property": ["r²SCAN single point with independent-particle optics (4 atoms, 1,092 k-points, 38 empty bands): 5.1 min on 4 vCPUs (AMD EPYC)."]}}